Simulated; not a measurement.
{"formula": "Y4Mg5Co2", "space_group": "P2/m", "property": "magnetic ground state among collinear orders", "method": {"name": "r²SCAN", "program": "dft", "known_error": "On metals of V to Ni other than oxides and halides in our tests, it told rightly whether a magnet has a net moment or is an antiferromagnet in 82 of 96, made strong magnets' net moments 14% too large on average, and gave moments to 13 of 22 that have no magnetic order. Its competing phases and elements may have used any of our builds. Put on one zero, their energies agreed within 0.13 meV per atom in nine of ten, but about one magnetic run in fifty ended in another state."}, "notes": ["The moments are spins alone, and a site's is that within a sphere whose radius is about 0.4 of its atom's shortest bond.", "A label such as Y1 counts that element's sites, in the structure's order.", "r²SCAN puts the magnetic metals Cr, Fe and Co too low in energy beside many of their compounds, so one that has been made can seem unstable, most of all where that element is among its competing phases.", "Plain r²SCAN's moments in the antiferromagnetic metals that we tested were about right where the measured ones are large, but 1 to 2 μB too high where those are about 2 μB or less. Plain r²SCAN also gives moments, small or large, to many metals that have no magnetic order."], "caution": "Some of these results are doubtful; see the notes after them.", "structure": {"cell": {"a": 7.912, "b": 3.583, "c": 9.625, "beta": 95.11}, "sites": [["Y", "2m", 0.2879, 0, 0.5579], ["Y", "2m", 0.3337, 0, 0.1679], ["Mg", "1b", 0, 0.5, 0], ["Mg", "2n", 0.0474, 0.5, 0.3258], ["Mg", "2n", 0.3241, 0.5, 0.8586], ["Co", "2n", 0.4385, 0.5, 0.3771]], "relaxed_in": "r²SCAN", "starting_structure": "a calculated one from the Alexandria database"}, "values": {"magnetic_order": "antiferromagnetic", "kind_of_order_is_decided_in_this_method": true, "net_moment_μB_per_formula_unit": 0.0, "site_moments_μB": {"Y1": [0.14, -0.14], "Y2": [0.12, -0.12], "Co": [1.32, -1.32]}, "list_of_orders": [{"order": "the ground state's order (spins opposed in none of the Co–Co pairs at 2.47 Å, none at 3.59 Å, none at 7.40 Å and all at 7.55 Å)", "energy_meV_per_magnetic_atom": -10.4}, {"order": "parallel spins", "energy_meV_per_magnetic_atom": 0}, {"order": "spins opposed in none of the Co–Co pairs at 2.47 Å, none at 3.59 Å, all at 7.40 Å and none at 7.55 Å", "energy_meV_per_magnetic_atom": 0.1}, {"order": "spins opposed in none of the Co–Co pairs at 2.47 Å, none at 3.59 Å, all at 7.40 Å and all at 7.55 Å", "energy_meV_per_magnetic_atom": 7.2}, {"order": "spins opposed in all of the Co–Co pairs at 2.47 Å, none at 3.59 Å, all at 7.40 Å and none at 7.55 Å", "energy_meV_per_magnetic_atom": 106}]}, "ground_state": {"method": "r²SCAN", "program": "dft", "energy_above_hull_meV_per_atom": 66}, "notes_on_the_results": {"notes": ["By their coarse meshes of k-points, the list's energies can be several meV off.", "Spins are parallel out to 7.41 Å, and opposed in all of the Co–Co pairs at 7.53 Å and in none at 7.58 Å. The spins form (1 0 −2) layers 1.6 to 2.7 Å apart, two up and two down.", "This is the lowest state found from 17 collinear starts. The list's distances and energies, per Co, are from rougher runs with fewer k-points, on the structure relaxed from parallel spins. With the two compared states relaxed and with the full k-points, this state lies 8.8 meV per Co below parallel spins. The list leaves out further states, from +89 up."]}}